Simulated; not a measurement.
{"formula": "GdTa3O9", "space_group": "P2_1/m", "property": "surface energy and band edges", "of": {"face": "(1 0 -2)", "termination": "2 O, with 2 O at 0.84 Å and O at 1.58 Å beneath it as cut"}, "method": {"name": "r²SCAN on a slab, with HSE06 for the band edges that are marked so", "program": "dft", "known_error": "Magnets with a gap are untested, and on ten faces of other crystals ionisation energies were on average 0.8 eV too low in r²SCAN and 0.4 eV off in HSE06, and up to 1.7 and 1.1 too low."}, "notes": ["The slab was started in the crystal's magnetic order, and no other was tried at the face.", "The band edges are the crystal's own, and leave out the face's states in the gap.", "The moments are sizes, for each element's outermost atoms, however deep those lie. Each is within a sphere whose radius is about 0.4 of its atom's shortest bond, so a change in that bond at the face changes the value by that alone.", "The cut isn't flat, but goes round some atoms.", "The cut breaks 10.2 Gd–O (2.37 to 2.50 Å) and 8.1 Ta–O (2.02 to 2.20 Å) bonds per nm², for the two new faces together.", "The slab's atoms weren't shaken in DFT, so any distortion that orders the orbitals at the face may have been missed. In our tests with a U on six faces whose ions have a choice of orbitals, shaking lowered two surface energies, by 12 and 23%.", "The slab is bare and stoichiometric. A learned potential (PET-OMat, with Tb for Gd) chose its cut and starting positions, from which r²SCAN relaxed it, with its middle held. A reconstruction may have been missed.", "The values leave out spin–orbit coupling.", "The remaining notes are on the crystal's structure and ground state.", "In a wide-gap oxide of Ti, V, Nb, Ta, Mo or W, the gap in r²SCAN is typically 0 to 15% below the measured edge of absorption, by our tests.", "r²SCAN can choose the wrong magnetic order, or give one to a crystal that really has none."], "caution": "Some of these results are doubtful; see the notes after them.", "values": {"surface_energy_J_per_m2": 0.92, "ionisation_energy_eV": 7.89, "electron_affinity_eV": 4.04, "ionisation_energy_hse06_eV": 8.64, "electron_affinity_hse06_eV": 3.76, "gap_at_face_eV": 3.01, "filled_surface_states_above_valence_top_eV": 0.84, "tensile_surface_stress_averaged_over_directions_N_per_m": 1.2, "outer_atoms_move_out_from_slab_middle_A": {"O": -1.24}, "moment_within_spheres_of_topmost_atoms_μB": {"Gd": 6.87}, "their_moment_within_spheres_in_the_crystal_μB": {"Gd": 6.89}}, "structure": {"cell": {"a": 5.313, "b": 7.485, "c": 8.223, "beta": 92.44}, "sites": [["Gd", "2e", 0.0338, 0.25, 0.4349], ["Ta", "2a", 0, 0, 0], ["Ta", "4f", 0.4729, 0.0074, 0.6984], ["O", "2e", 0.0947, 0.25, 0.9807], ["O", "2e", 0.3422, 0.25, 0.657], ["O", "2e", 0.4295, 0.25, 0.3122], ["O", "4f", 0.1506, 0.5613, 0.7855], ["O", "4f", 0.2616, 0.5409, 0.467], ["O", "4f", 0.3226, 0.5536, 0.1204]], "relaxed_in": "r²SCAN", "starting_structure": "a calculated one from the Materials Project", "slab": {"atoms": 156, "thickness_A": 19.9, "surface_cell": {"a": 7.48, "b": 13.16, "gamma": 90.0}}}, "ground_state": {"method": "r²SCAN", "program": "dft", "energy_above_hull_meV_per_atom": 0, "magnetic_order": "antiferromagnetic", "kind_of_order_is_decided_in_this_method": false}, "notes_on_the_results": {"notes": ["Relaxing moves O atoms by up to 2.6 Å, so the values are of a face that has rearranged, and may no longer end as it was cut.", "Another cut of this face gives 0.92 J/m².", "The remaining notes are on the crystal's structure and ground state.", "Learned potentials relaxed some other structures of this formula and put them higher, and DFT didn't calculate them, so one may still be lower.", "The magnetic order is undecided, since the lowest states are too close to rank with confidence."]}, "run_times": {"this_property": ["The learned potential PET-OMat, first guess at the structure, which DFT may not use (26 atoms): 11 s on 4 vCPUs (AMD EPYC).", "The learned potential PET-OMat, screening and relaxations of candidate slabs, 4 runs: from 2.0 min (at most 96 atoms, 1 face) to 8.5 min (at most 200 atoms, 5 faces) on 16 vCPUs (AMD EPYC), summing to 19 min.", "r²SCAN relaxation in a fixed cell, 10 runs (spin-polarised, cell with vacuum): from 1.8 min (52 atoms, 12 k-points, 7 steps) to 11 min (156 atoms, 6 k-points, 8 steps) on 16 vCPUs (AMD EPYC), summing to 56 min.", "r²SCAN single point, 17 runs (spin-polarised): from 19 s (26 atoms, 36 k-points) to 4.4 min (156 atoms, 6 k-points, cell with vacuum) on 16 vCPUs (AMD EPYC), summing to 31 min.", "r²SCAN single point (26 atoms, 48 k-points, spin-polarised): 83 s on 4 vCPUs (AMD EPYC).", "r²SCAN single point with band energies, 5 runs (spin-polarised, cell with vacuum): from 3.1 min (78 atoms, 12 k-points, bands at 22 k-points) to 10 min (156 atoms, 6 k-points, bands at 14 k-points) on 16 vCPUs (AMD EPYC), summing to 35 min.", "r²SCAN single point with band energies, 2 runs (26 atoms, bands at 1 k-point, spin-polarised): 31 s (16 k-points) and 40 s (24 k-points) on 4 vCPUs (AMD EPYC).", "HSE06 single point with band energies (26 atoms, 16 k-points, bands at 3 k-points, spin-polarised): 84 s on 16 vCPUs (AMD EPYC).", "HSE06 single point, 4 runs (spin-polarised, cell with vacuum): from 59 min (104 atoms, 2 k-points) to 83 min (78 atoms, 4 k-points) on 32 vCPUs (AMD EPYC), summing to 4.5 h.", "HSE06 single point (52 atoms, 6 k-points, spin-polarised, cell with vacuum): 35 min on 16 vCPUs (AMD EPYC).", "Together these used 192 vCPU-hours.", "These runs were for 5 cuts of its faces together."]}}